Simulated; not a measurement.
{"formula": "Sr2Pb2DyCu3O8", "space_group": "P4/mmm", "property": "magnetic ground state among collinear orders", "method": {"name": "r²SCAN", "program": "our DFT code", "known_error": "On insulators without a U in our tests, it told rightly whether a magnet has a net moment or is an antiferromagnet in 124 of 135, missed measured ordered moments by 0.4 μB on average, and gave an order to 9 of 22 that really have none. Its competing phases and elements may have used any of our builds. Put on one zero, their energies agreed within 0.13 meV per atom in nine of ten, but about one magnetic run in fifty ended in another state."}, "notes": ["The moments are spins alone, and a site's is that within a sphere whose radius is about 0.4 of its atom's shortest bond.", "A label such as Cu2 counts that element's sites, in the structure's order.", "The values with spin–orbit coupling rest on a further run, with no atom moved and the spins started along c. All the others leave it out. That run, and the one without it on the same k-points, are VASP's in r²SCAN, since our DFT code can't add it with our PAW files that hold 4f electrons in the core. VASP's hold them there too.", "Dy is calculated as trivalent, with its 4f electrons held in the core, so their moment and levels are left out. Its PAW file is pslibrary's, regenerated with an added f projector that was set by agreement with VASP.", "r²SCAN binds monovalent Cu in oxides too weakly against divalent Cu and the metal, by about 0.1 eV for each Cu atom in our test against measurement. So it makes Cu₂O unstable against CuO and Cu, though the real one is stable.", "The ground state's values with spin–orbit coupling are our DFT code's without it, plus the changes that VASP finds in r²SCAN, since our DFT code can't add it with our PAW files that hold 4f electrons in the core."], "caution": "Some of these results are doubtful; see the notes after them.", "structure": {"cell": {"a": 3.801, "c": 15.772}, "sites": [["Sr", "2g", 0, 0, 0.22], ["Pb", "2h", 0.5, 0.5, 0.3868], ["Dy", "1a", 0, 0, 0], ["Cu", "1b", 0, 0, 0.5], ["Cu", "2h", 0.5, 0.5, 0.1027], ["O", "2g", 0, 0, 0.3832], ["O", "2h", 0.5, 0.5, 0.2502], ["O", "4i", 0, 0.5, 0.0917]], "relaxed_in": "r²SCAN", "starting_structure": "a calculated one from the Materials Project"}, "values": {"magnetic_order_without_4f_moments": "antiferromagnetic", "kind_of_order_is_decided_in_this_method": true, "net_moment_without_4f_moments_μB_per_formula_unit": 0.0, "site_moments_without_4f_moments_μB": {"Cu2": [0.5, -0.5]}, "with_spin_orbit": {"sizes_of_spin_moments_without_4f_moments_μB": {"Cu": {"from": 0.0, "to": 0.5}}}, "without_it_on_the_same_k_points": {"sizes_of_spin_moments_without_4f_moments_μB": {"Cu": {"from": 0.0, "to": 0.5}}}, "list_of_orders": [{"order": "the ground state's order (spins opposed in all of the Cu2–Cu2 pairs at 3.24 Å, all at 3.80 Å and all at 12.55 Å)", "energy_meV_per_magnetic_atom": -64}, {"order": "spins opposed in none of the Cu2–Cu2 pairs at 3.24 Å, all at 3.80 Å and all at 12.55 Å", "energy_meV_per_magnetic_atom": -56}, {"order": "spins opposed in none of the Cu2–Cu2 pairs at 3.24 Å, all at 3.80 Å and none at 12.55 Å", "energy_meV_per_magnetic_atom": -56}, {"order": "parallel spins (0.1 μB on Cu)", "energy_meV_per_magnetic_atom": 0}]}, "ground_state": {"method": "r²SCAN", "program": "our DFT code", "energy_above_hull_meV_per_atom": 13}, "notes_on_the_results": {"notes": ["By their coarse meshes of k-points, the list's energies can be several meV off.", "Spins are opposed in all of the Cu2–Cu2 pairs at 3.24 Å and in all at 3.80 Å. The spins form (112) layers 1.1 to 1.5 Å apart, two up and two down. The pairs that O bridges at over 140° are Cu–O–Cu at 3.80 Å (170°), all opposed.", "This is the lowest state found from ten collinear starts. The list's distances and energies, per magnetic atom, are from rougher runs with fewer k-points, on the structure relaxed from parallel spins. With the two compared states relaxed and with the full k-points, this state lies 68 meV per magnetic atom below parallel spins. In the list, the state at 0 is a metal. The atoms that count as magnetic here are 2/3 of the Cu.", "The ground state's band edges weren't searched for again with spin–orbit coupling, so its gap with that may be too wide.", "Without a U, the gap in r²SCAN of a compound with moments on an open d shell can be several times too narrow."]}}